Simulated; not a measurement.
{"formula": "La2Ce2C2Br5", "space_group": "C2/m", "property": "band gap", "method": {"name": "HSE06, without phonons or spin–orbit coupling", "program": "dft", "known_error": "In our tests HSE06 left no gap in two magnets that are measured to have one of about 1 eV or more."}, "notes": ["The calculation keeps the crystal's symmetry, so it could miss a gap that needs orbitals or charges to order, or atoms to pair.", "The remaining notes are on the crystal's structure and ground state.", "The crystal's structure is within 0.1 Å of space group Immm.", "r²SCAN leaves the 4f electron of trivalent Ce at the Fermi level, which can make an insulator a metal. A partly filled 4f shell has several states in r²SCAN, and a calculation can end in one that is up to 0.1 eV per atom above the lowest.", "Without a U, r²SCAN+rVV10 can turn an insulating oxide or halide with moments into a metal.", "r²SCAN+rVV10 can give a metal moments that are too large, or that the real one lacks, and can choose the wrong order."], "caution": "Some of these results are doubtful; see the notes after them.", "structure": {"cell": {"a": 19.742, "b": 3.949, "c": 8.222, "beta": 114.31}, "sites": [["La", "4i", 0.1688, 0, 0.669], ["Ce", "4i", 0.5009, 0, 0.7026], ["C", "4i", 0.0394, 0, 0.54], ["Br", "2a", 0, 0, 0], ["Br", "4i", 0.3351, 0, 0.6192], ["Br", "4i", 0.3347, 0, 0.0498]], "relaxed_in": "r²SCAN+rVV10", "starting_structure": "a calculated one from the Open Quantum Materials Database"}, "values": {"band_gap_eV": 0.0}, "ground_state": {"method": "r²SCAN+rVV10", "program": "dft", "energy_above_hull_meV_per_atom": 0, "band_gap_eV": 0.0, "magnetic_order": "antiferromagnetic", "kind_of_order_is_decided_in_this_method": false}, "notes_on_the_results": {"notes": ["HSE06's state is the lower of two that were found with the d or f orbitals filled differently, by 3 meV per atom.", "The remaining notes are on the crystal's structure and ground state.", "The crystal's relaxation moved far from the starting structure.", "The magnetic order is undecided, since the lowest states are too close to rank with confidence."]}, "run_times": {"this_property": ["HSE06 single point with band energies, 2 runs (22 atoms, 24 k-points, bands at 8 k-points, spin-polarised): 26 to 51 min each on 32 vCPUs (Intel Xeon).", "PBEsol+U single point, 2 runs (22 atoms, 12 k-points, spin-polarised): 2.9 to 13 min each on 4 vCPUs (Intel Xeon).", "PBEsol+U search for the lowest filling of the orbitals (22 atoms, 12 k-points, spin-polarised, light settings): 4.5 min on 4 vCPUs (Intel Xeon).", "Together these used 42 vCPU-hours."]}}